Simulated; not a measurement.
{"series": "Guests making the same hops into vacancies of amorphous W₃₆Si₁₄N₅₀, in which only the guest changes", "guest": "V", "host": "amorphous W₃₆Si₁₄N₅₀", "what": "One V atom on a site of W, hopping into a vacancy of that site's element beside it. A real glass needn't diffuse by vacancies, which can close up, above all when it's warm.", "method": "Plane-wave PAW DFT in our DFT code, in neutral cells at the host's own lattice, with a Gaussian smearing of 0.1 eV and no vibrational terms. r²SCAN relaxed the atoms to about 0.025 eV/Å, and ran climbing-image elastic bands to 0.06, at the one k-point (¼, ¼, ¼) and without the program's default test that a top has only one unstable direction. Its energies are single points with a search for lower electronic states, on a shifted 2×2×2 mesh, with a smooth cutoff centred on 510 eV, and are extrapolated to no smearing. PBEsol and RPBE have the same structures, scaled to the host's volume in that functional, with no relaxation or search of their own, so a very low barrier can come out negative. They start from r²SCAN's state, or for a foreign guest from V to Ni afresh, with a moment on it.", "search": "The learned potential PET-MAD-S 1.6 tried 24 random vacancies, each with up to three of its nearest like atoms. 24 stayed open at both ends of a hop with a barrier, and each took its easiest such hop. r²SCAN ran 12 of them for the host's own atom, and these are among those that it confirmed. So they aren't a fair sample of all its sites, and probably favour that atom over a guest. A guest starts from that atom's band. The potential also relaxed three bowed paths for it, and r²SCAN ran the lowest that went another way, if that was about as low. Other neighbours' hops, and the vacancy's way back round the guest, weren't tried.", "definitions": "The substitution energy is that of exchanging a host atom for the guest, with both elements as reservoirs. It and the binding count from any lower state to which the host relaxed once its atom was put back (host_settled_by_eV). A vacancy's formation energy is against its own element too. The binding is positive where the guest makes the vacancy cheaper to form. The barrier is the path's top over its start. The activation over the host's own atom is the guest's barrier, less that atom's on the same hop and less the binding. An element's reference is its crystal, relaxed in each functional: body-centred cubic V; body-centred cubic W. A rate is (kT/h) exp(−barrier/kT), with that prefactor assumed, for a guest that is already at the start. It ignores the hop back, and so is no rate of diffusion. Neighbours lie within 0.45 Å of the sum of the two covalent radii. Charges and volumes are Bader's, and are null where the program warned of unstable basins at or beside the guest, and for Be, whose charges proved erratic. Moments are Hirshfeld's, and in a host that is otherwise no magnet a small one on the cell alone may be an artefact. atoms_near lists those within 3.6 Å of the guest, by their x, y and z from it in Å. band is at the one k-point, and gives each image's distance of the guest from its start in Å, and its energy in eV. Of the other bands, an unfinished one was usually stopped as too high, so its top is no saddle, and one to no well ends under 0.05 eV below its top. band's_warnings are the program's own codes. estimated_change_at_a_relaxed_volume_eV comes from the pressures and the bulk modulus, and isn't included in any value.", "lab_check": "This sort of host hasn't been checked. In metallic glasses, changes between guests in the main method's mean activation over the host's own atom missed those in measured activation energies of diffusion by 105% of their size.", "known_errors": "Sites differ, and one guest's barriers in one host scatter by a median 60% of their mean. A missed path leaves a barrier too high. Twice as many bowed paths from another seed moved 48 barriers by a mean of 0.000 eV (0.0% of their mean size). Going from the one k-point to the mesh moved 1309 barriers of voids and vacancies by a mean of 0.05 eV (5% of their mean size), and a 3×3×3 mesh then moved 16 voids' barriers by a mean of 0.02 eV (1% of their mean size). VASP's r²SCAN, on the same structures, differed from 23 barriers by a mean of 0.005 eV (0.5% of their mean size). The test of a top's order left 13 voids' barriers unchanged, 12 of them in metallic glasses. Three more, in trial cells of nitrides, gave no comparison, as the repeat found a lower start. No larger cell was tried.", "the_host": {"cells": "3 periodic cells with no surface, chosen from four or five for a low energy and no strong Bragg peak, though so small a cell can be partly ordered or demixed. Learned potentials quenched them from the melt (NEP89, under 1 GPa, at about 100 K/ps; PET-MAD-S 1.6 at about 200 K/ps), with springs to keep hot anions from pairing. The learned PET-MAD-S 1.6 annealed each briefly and kept whichever of 410 or more local disturbances, swaps of unlike atoms among them, lowered it, and r²SCAN relaxed it to about zero stress. Such a glass can still settle further, and a deposited film can be more porous, less pure or crystalline.", "atoms_in_a_cell": {"N": 56, "Si": 16, "W": 40}, "in_r²SCAN_without_spin": {"density_g_cm3": 10.64, "one_cell's_rough_bulk_modulus_GPa": 210, "states_at_the_Fermi_level_per_eV_and_atom": 0.23}}, "over_the_hops": {"on_W_sites": {"substitution_energy_eV": {"count": 4, "mean": {"r²SCAN": -1.49, "PBEsol": -1.21, "RPBE": -1.3}, "r²SCAN's_range": [-1.57, -1.42], "r²SCAN's_standard_error": 0.03, "methods'_agreement_beyond_0.05_eV": {"on_each_member's_sign": {"agree": 4, "disagree": 0}, "on_each_pair's_order": {"agree": 1, "disagree": 1, "too_close_to_tell": 4}}}, "barrier_eV": {"count": 4, "mean": {"r²SCAN": 0.84, "PBEsol": 1.03, "RPBE": 0.81}, "r²SCAN's_range": [0.56, 0.98], "r²SCAN's_standard_error": 0.1, "methods'_agreement_beyond_0.05_eV": {"on_each_member's_sign": {"agree": 4, "disagree": 0}, "on_each_pair's_order": {"agree": 3, "disagree": 2, "too_close_to_tell": 1}}}, "activation_over_the_host's_own_atom_eV": {"count": 3, "mean": {"r²SCAN": -0.43, "PBEsol": -0.13, "RPBE": -0.29}, "r²SCAN's_range": [-0.87, -0.07], "r²SCAN's_standard_error": 0.23, "methods'_agreement_beyond_0.05_eV": {"on_each_member's_sign": {"agree": 2, "disagree": 1}, "on_each_pair's_order": {"agree": 3, "disagree": 0}}}}}, "hops": [{"hop": 1, "cell": 1, "between_sites_of": "W", "doubts": ["At the start, the guest lies over 1 Å from its place in the hop of the host's own atom."], "barrier_eV": {"r²SCAN": 0.56, "PBEsol": 1.09, "RPBE": 0.74}, "end_over_start_eV": {"r²SCAN": -1.56, "PBEsol": -1.23, "RPBE": -1.11}, "substitution_energy_eV": {"r²SCAN": -1.46, "PBEsol": -1.23, "RPBE": -1.34}, "activation_over_the_host's_own_atom_eV": {"r²SCAN": -0.07, "PBEsol": 0.48, "RPBE": 0.2}, "log10_of_the_hop's_rate_per_s": {"100 °C": {"r²SCAN": 5.4, "PBEsol": -1.8, "RPBE": 2.9, "spread": 7.2}, "400 °C": {"r²SCAN": 9.0, "PBEsol": 5.0, "RPBE": 7.6, "spread": 4.0}}, "in_r²SCAN": {"with_no_vacancy": {"distance_from_the_site_Å": 0.2, "neighbours": {"N": {"count": 2, "shortest_Å": 2.02, "mean_Å": 2.04}, "Si": {"count": 3, "shortest_Å": 2.64, "mean_Å": 2.8}, "W": {"count": 5, "shortest_Å": 2.51, "mean_Å": 2.85}}, "charge_e": 1.18, "volume_Å³": 10.5, "moment_μB": 0.4, "cell's_moment_μB": 0.1, "moment's_size_in_each_method_μB": {"r²SCAN": 0.4, "PBEsol": 0.0, "RPBE": 0.0}}, "at_the_start": {"neighbours": {"N": {"count": 3, "shortest_Å": 1.82, "mean_Å": 2.08}, "Si": {"count": 2, "shortest_Å": 2.51, "mean_Å": 2.67}, "W": {"count": 4, "shortest_Å": 2.55, "mean_Å": 3.05}}, "charge_e": 1.35, "volume_Å³": 11.2, "moment_μB": 0.1, "cell's_moment_μB": 0.9, "atoms_near": "N -1.30 -1.27 0.03; N 1.71 -0.76 0.49; N 0.84 1.42 1.85; Si -0.35 2.33 0.86; W 1.89 -0.61 -1.60; W -0.24 -2.34 -1.54; Si 2.25 0.37 1.67; Si 1.62 1.89 -1.84; Si -0.11 -0.14 -3.10; W -3.28 -0.66 -0.35; W 1.98 -2.83 0.39; N -0.95 -0.05 3.37; N -3.14 -0.22 1.65"}, "at_the_top": {"neighbours": {"N": {"count": 2, "shortest_Å": 2.6, "mean_Å": 2.6}, "Si": {"count": 3, "shortest_Å": 2.54, "mean_Å": 2.65}, "W": {"count": 5, "shortest_Å": 2.89, "mean_Å": 3.14}}, "charge_e": 1.09, "volume_Å³": 14.0, "moment_μB": 2.5, "cell's_moment_μB": 2.9, "moment's_size_in_each_method_μB": {"r²SCAN": 2.4, "PBEsol": 2.1, "RPBE": 2.3}, "atoms_near": "Si 0.80 -1.02 -2.18; N 1.13 1.69 -1.62; N -0.77 -2.40 0.68; Si 0.57 1.49 2.08; Si 2.49 1.06 -0.72; W -2.48 -1.30 0.71; W 2.59 -1.47 -0.47; N 0.77 2.82 1.12; W -1.45 -0.03 -2.80; N -2.25 -1.72 -1.45; W 0.67 -3.10 -0.53; W -2.03 0.94 2.58; N -2.37 1.79 -1.69; N -3.44 0.27 0.04; N 2.68 -1.55 1.56; N -2.12 2.45 1.32"}, "moving_most_across_the_top": "the guest", "at_the_end": {"neighbours": {"N": {"count": 4, "shortest_Å": 1.98, "mean_Å": 2.13}, "Si": {"count": 1, "shortest_Å": 2.51, "mean_Å": 2.51}, "W": {"count": 5, "shortest_Å": 3.11, "mean_Å": 3.25}}, "charge_e": 1.49, "volume_Å³": 11.5, "moment_μB": 1.7, "cell's_moment_μB": 1.1, "moment's_size_in_each_method_μB": {"r²SCAN": 1.7, "PBEsol": 1.3, "RPBE": 1.6}}, "jump_Å": 3.06, "neighbours_left_behind": 7, "other_atoms_that_moved_over_1_Å": [], "band": [[0.0, 0.0], [0.4, 0.08], [0.6, 0.22], [1.1, 0.38], [1.6, 0.53], [2.0, 0.01], [2.4, -0.72], [2.8, -1.13], [3.1, -1.52]], "band's_warnings": ["neb_electronic_states"], "other_bands'_tops_eV": ["0.53"], "moved_with_spin": true, "rise_in_the_cell's_pressure_from_start_to_top_GPa": 0.29, "estimated_change_at_a_relaxed_volume_eV": {"barrier": -0.01}}}, {"hop": 2, "cell": 1, "between_sites_of": "W", "barrier_eV": {"r²SCAN": 0.9, "PBEsol": 0.81, "RPBE": 0.62}, "end_over_start_eV": {"r²SCAN": 0.0, "PBEsol": -0.27, "RPBE": -0.2}, "substitution_energy_eV": {"r²SCAN": -1.57, "PBEsol": -1.25, "RPBE": -1.38}, "activation_over_the_host's_own_atom_eV": {"r²SCAN": -0.87, "PBEsol": -0.63, "RPBE": -0.74}, "log10_of_the_hop's_rate_per_s": {"100 °C": {"r²SCAN": 0.7, "PBEsol": 1.9, "RPBE": 4.5, "spread": 3.8}, "400 °C": {"r²SCAN": 6.4, "PBEsol": 7.1, "RPBE": 8.5, "spread": 2.1}}, "in_r²SCAN": {"with_no_vacancy": {"distance_from_the_site_Å": 0.1, "neighbours": {"N": {"count": 4, "shortest_Å": 1.94, "mean_Å": 1.99}, "Si": {"count": 1, "shortest_Å": 2.79, "mean_Å": 2.79}, "W": {"count": 6, "shortest_Å": 2.75, "mean_Å": 3.05}}, "charge_e": 1.57, "volume_Å³": 9.2, "moment_μB": 0.8, "cell's_moment_μB": 0.5, "moment's_size_in_each_method_μB": {"r²SCAN": 0.8, "PBEsol": 0.0, "RPBE": 0.0}}, "at_the_start": {"neighbours": {"N": {"count": 5, "shortest_Å": 1.81, "mean_Å": 2.03}, "Si": {"count": 1, "shortest_Å": 3.03, "mean_Å": 3.03}, "W": {"count": 8, "shortest_Å": 2.82, "mean_Å": 3.27}}, "charge_e": 1.78, "volume_Å³": 8.4, "moment_μB": 0.9, "cell's_moment_μB": 0.2, "moment's_size_in_each_method_μB": {"r²SCAN": 0.9, "PBEsol": 0.5, "RPBE": 0.7}, "atoms_near": "N 0.18 -1.79 -0.20; N -1.77 0.52 -0.58; N 1.73 0.94 0.59; N 0.42 1.34 -1.62; N -0.89 0.18 2.03; W 1.22 -0.25 2.53; Si 2.90 0.51 -0.73; W -0.01 -2.22 -2.14; W -2.75 1.04 1.06; N -1.11 -0.71 -2.84; W -1.28 1.26 -2.68; W 0.80 -2.85 1.49; Si 1.82 2.67 0.96; N 2.47 -1.82 1.55; W -2.81 -1.03 -1.75; W 1.83 0.60 -3.01; W -0.85 2.04 2.82"}, "at_the_top": {"neighbours": {"N": {"count": 4, "shortest_Å": 1.85, "mean_Å": 2.09}, "W": {"count": 6, "shortest_Å": 2.81, "mean_Å": 3.01}}, "charge_e": 1.59, "volume_Å³": 9.7, "moment_μB": 1.3, "cell's_moment_μB": 1.4, "moment's_size_in_each_method_μB": {"r²SCAN": 1.3, "PBEsol": 1.0, "RPBE": 1.2}, "atoms_near": "N 1.04 -1.34 -0.76; N -1.00 1.24 -1.03; N -0.24 0.99 1.73; N -1.88 -1.60 -0.86; W -2.06 1.81 0.60; W 1.95 0.51 1.99; W 1.55 -2.14 1.08; N 2.41 1.69 0.09; W -2.01 -0.26 -2.21; N -0.80 -2.54 1.52; W 0.88 -1.33 -2.65; N -0.36 0.04 -3.36; W -1.90 0.33 2.89; N 3.19 -1.05 1.08"}, "moving_most_across_the_top": "the guest", "at_the_end": {"neighbours": {"N": {"count": 5, "shortest_Å": 1.93, "mean_Å": 2.07}, "W": {"count": 9, "shortest_Å": 2.6, "mean_Å": 3.04}}, "charge_e": 1.55, "volume_Å³": 8.8, "moment_μB": 0.0, "cell's_moment_μB": 0.8}, "jump_Å": 2.31, "neighbours_left_behind": 6, "other_atoms_that_moved_over_1_Å": [], "band": [[0.0, 0.0], [0.3, 0.34], [0.4, 0.34], [0.5, 0.44], [1.1, 0.8], [1.9, 0.32], [2.1, 0.22], [2.1, 0.19], [2.1, -0.07], [2.2, -0.06], [2.3, -0.07]], "band's_warnings": ["neb_end_point"], "moved_with_spin": true, "rise_in_the_cell's_pressure_from_start_to_top_GPa": 0.88, "estimated_change_at_a_relaxed_volume_eV": {"barrier": 0.0}}}, {"hop": 3, "cell": 2, "between_sites_of": "W", "no_binding": "Beside the vacancy the guest led to an arrangement that is lower for the host's own atom too, and that gain would count as binding.", "barrier_eV": {"r²SCAN": 0.91, "PBEsol": 1.02, "RPBE": 0.87}, "end_over_start_eV": {"r²SCAN": 0.09, "PBEsol": 0.08, "RPBE": 0.23}, "substitution_energy_eV": {"r²SCAN": -1.42, "PBEsol": -1.15, "RPBE": -1.23}, "log10_of_the_hop's_rate_per_s": {"100 °C": {"r²SCAN": 0.6, "PBEsol": -0.9, "RPBE": 1.2, "spread": 2.1}, "400 °C": {"r²SCAN": 6.3, "PBEsol": 5.5, "RPBE": 6.6, "spread": 1.1}}, "in_r²SCAN": {"with_no_vacancy": {"distance_from_the_site_Å": 0.1, "neighbours": {"N": {"count": 4, "shortest_Å": 2.0, "mean_Å": 2.17}, "Si": {"count": 2, "shortest_Å": 2.55, "mean_Å": 2.59}, "W": {"count": 7, "shortest_Å": 2.71, "mean_Å": 3.0}}, "charge_e": null, "moment_μB": 1.2, "cell's_moment_μB": 2.0, "moment's_size_in_each_method_μB": {"r²SCAN": 1.2, "PBEsol": 0.0, "RPBE": 0.6}}, "at_the_start": {"neighbours": {"N": {"count": 3, "shortest_Å": 1.94, "mean_Å": 2.07}, "Si": {"count": 2, "shortest_Å": 2.54, "mean_Å": 2.56}, "W": {"count": 6, "shortest_Å": 2.88, "mean_Å": 3.09}}, "charge_e": null, "moment_μB": 1.7, "cell's_moment_μB": 1.4, "moment's_size_in_each_method_μB": {"r²SCAN": 1.7, "PBEsol": 1.2, "RPBE": 1.4}, "atoms_near": "N 0.92 -1.28 1.12; N -0.14 0.75 -1.96; N -0.38 -1.70 -1.29; Si -1.58 1.84 0.75; Si 0.55 -0.80 -2.39; N 1.01 1.30 2.20; W 2.40 -1.57 -0.20; W -0.05 2.59 -1.29; W -2.69 -0.51 1.03; W 1.60 2.54 0.79; W 2.47 -0.09 2.01; Si -2.03 -2.00 -1.52; N 2.00 2.36 -1.27; N 2.32 -1.00 -2.25; N -2.58 -2.32 0.14; W 3.30 0.80 -1.13"}, "at_the_top": {"neighbours": {"N": {"count": 2, "shortest_Å": 1.86, "mean_Å": 1.89}, "Si": {"count": 1, "shortest_Å": 2.38, "mean_Å": 2.38}, "W": {"count": 7, "shortest_Å": 2.73, "mean_Å": 3.15}}, "charge_e": 1.26, "volume_Å³": 12.2, "moment_μB": 1.6, "cell's_moment_μB": 2.2, "moment's_size_in_each_method_μB": {"r²SCAN": 1.6, "PBEsol": 1.2, "RPBE": 1.5}, "atoms_near": "N 1.27 1.06 0.86; N 1.14 -1.47 -0.49; Si -1.42 1.74 -0.78; W -2.58 -0.76 -0.51; W 2.79 -0.33 0.51; W 1.79 2.29 -0.69; W 0.23 2.77 1.33; N -1.17 -1.20 2.79; W 1.49 -2.95 0.68; N -1.24 1.95 2.53; W -2.81 1.41 1.47; W 0.08 2.29 -2.74"}, "moving_most_across_the_top": "the guest", "at_the_end": {"neighbours": {"N": {"count": 3, "shortest_Å": 1.92, "mean_Å": 2.05}, "Si": {"count": 1, "shortest_Å": 2.63, "mean_Å": 2.63}, "W": {"count": 8, "shortest_Å": 2.73, "mean_Å": 3.15}}, "charge_e": 1.4, "volume_Å³": 10.8, "moment_μB": 1.4, "cell's_moment_μB": 1.6, "moment's_size_in_each_method_μB": {"r²SCAN": 1.4, "PBEsol": 0.8, "RPBE": 1.1}}, "jump_Å": 2.41, "neighbours_left_behind": 6, "other_atoms_that_moved_over_1_Å": [], "band": [[0.0, -0.01], [0.3, 0.27], [0.7, 0.46], [0.9, 0.56], [1.2, 0.7], [1.5, 0.94], [2.2, 0.24], [2.4, 0.13]], "moved_with_spin": true, "rise_in_the_cell's_pressure_from_start_to_top_GPa": 0.3, "estimated_change_at_a_relaxed_volume_eV": {"barrier": -0.01}}}, {"hop": 4, "cell": 3, "between_sites_of": "W", "barrier_eV": {"r²SCAN": 0.98, "PBEsol": 1.2, "RPBE": 1.0}, "end_over_start_eV": {"r²SCAN": -0.42, "PBEsol": -0.15, "RPBE": -0.17}, "substitution_energy_eV": {"r²SCAN": -1.51, "PBEsol": -1.22, "RPBE": -1.28}, "activation_over_the_host's_own_atom_eV": {"r²SCAN": -0.36, "PBEsol": -0.23, "RPBE": -0.33}, "log10_of_the_hop's_rate_per_s": {"100 °C": {"r²SCAN": -0.4, "PBEsol": -3.3, "RPBE": -0.6, "spread": 2.9}, "400 °C": {"r²SCAN": 5.8, "PBEsol": 4.1, "RPBE": 5.7, "spread": 1.7}}, "in_r²SCAN": {"with_no_vacancy": {"distance_from_the_site_Å": 0.1, "neighbours": {"N": {"count": 4, "shortest_Å": 2.0, "mean_Å": 2.12}, "Si": {"count": 2, "shortest_Å": 2.64, "mean_Å": 2.85}, "W": {"count": 5, "shortest_Å": 2.52, "mean_Å": 2.79}}, "charge_e": 1.32, "volume_Å³": 9.6, "moment_μB": 1.0, "cell's_moment_μB": 1.4, "moment's_size_in_each_method_μB": {"r²SCAN": 1.0, "PBEsol": 0.0, "RPBE": 0.4}}, "at_the_start": {"neighbours": {"N": {"count": 4, "shortest_Å": 1.88, "mean_Å": 1.96}, "Si": {"count": 2, "shortest_Å": 2.84, "mean_Å": 2.88}, "W": {"count": 4, "shortest_Å": 2.82, "mean_Å": 2.94}}, "charge_e": 1.67, "volume_Å³": 8.8, "moment_μB": 0.7, "cell's_moment_μB": 0.8, "moment's_size_in_each_method_μB": {"r²SCAN": 0.6, "PBEsol": 0.0, "RPBE": 0.0}, "atoms_near": "N 1.73 -0.71 -0.11; N 0.37 1.76 0.57; N -0.06 0.23 -1.98; N -0.01 -1.21 1.68; W -1.58 -0.13 2.33; Si -1.05 -2.62 0.25; W -1.97 0.89 -1.89; W 1.35 -2.48 0.63; Si -1.06 2.69 0.41; W -2.93 -1.12 -0.41; Si 0.88 -0.79 -2.97; Si 1.91 2.55 0.64; N -2.26 1.96 1.50; Si 3.12 -0.74 -1.10"}, "at_the_top": {"neighbours": {"N": {"count": 5, "shortest_Å": 1.84, "mean_Å": 2.13}, "Si": {"count": 1, "shortest_Å": 2.76, "mean_Å": 2.76}, "W": {"count": 3, "shortest_Å": 2.83, "mean_Å": 3.13}}, "charge_e": 1.78, "volume_Å³": 9.7, "moment_μB": 1.0, "cell's_moment_μB": 2.2, "moment's_size_in_each_method_μB": {"r²SCAN": 1.0, "PBEsol": 0.3, "RPBE": 0.7}, "atoms_near": "N 1.21 -1.21 -0.66; N -0.40 1.83 0.11; N -0.66 -1.34 1.22; N 2.08 1.15 0.34; N -0.70 0.18 -2.49; Si 1.15 2.51 0.08; W 0.46 -2.79 0.16; W -2.32 -0.26 1.80; Si -1.87 2.62 -0.09; Si 2.53 -1.00 -1.74; Si -1.84 -2.69 -0.55; N 1.27 -0.34 3.16; W -2.60 0.64 -2.40"}, "moving_most_across_the_top": "the guest", "at_the_end": {"neighbours": {"N": {"count": 5, "shortest_Å": 1.86, "mean_Å": 2.0}, "Si": {"count": 1, "shortest_Å": 2.63, "mean_Å": 2.63}, "W": {"count": 4, "shortest_Å": 2.95, "mean_Å": 3.19}}, "charge_e": 1.81, "volume_Å³": 8.6, "moment_μB": 1.1, "cell's_moment_μB": 1.1, "moment's_size_in_each_method_μB": {"r²SCAN": 1.1, "PBEsol": 0.6, "RPBE": 0.8}}, "jump_Å": 2.09, "neighbours_left_behind": 5, "other_atoms_that_moved_over_1_Å": [], "band": [[0.0, 0.0], [0.1, 0.18], [0.5, 0.62], [0.9, 1.0], [1.5, 0.62], [2.0, -0.2], [2.1, -0.35]], "band's_warnings": ["neb_electronic_states"], "moved_with_spin": true, "rise_in_the_cell's_pressure_from_start_to_top_GPa": 0.96, "estimated_change_at_a_relaxed_volume_eV": {"barrier": 0.03}}}], "run_times": ["r²SCAN relaxations and elastic bands in our DFT code, for a hop into a vacancy, 4 runs (111 atoms): 37 to 59 s each on one H200.", "searches for lower electronic states, and single points in r²SCAN, PBEsol and RPBE, in our DFT code, 6 runs (111 to 112 atoms): 36 to 115 s each on one H200.", "a search for paths on the learned potential PET-MAD-S 1.6, 4 runs (111 atoms): 526 to 600 s each on 4 vCPUs (AMD EPYC).", "r²SCAN relaxations and elastic bands in our DFT code, for a hop into a vacancy, 4 runs (111 atoms): 75 to 189 s each on one H100.", "searches for lower electronic states, and single points in r²SCAN, PBEsol and RPBE, in our DFT code, 9 runs (111 to 112 atoms): 26 to 116 s each on one H100.", "r²SCAN relaxations in our DFT code, of a guest on the host's site, 4 runs (112 atoms): 239 to 776 s each on 8 vCPUs (AMD EPYC 9755, Intel Xeon).", "r²SCAN relaxation of an element's crystal in our DFT code, 2 runs (1 atoms): 9 to 10 s each on 8 vCPUs (AMD EPYC).", "PBEsol relaxation of an element's crystal in our DFT code, 2 runs (1 atoms): 7 to 8 s each on 8 vCPUs (AMD EPYC).", "RPBE relaxation of an element's crystal in our DFT code, 2 runs (1 atoms): 8 s each on 8 vCPUs (AMD EPYC)."]}